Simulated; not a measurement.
{"formula": "HfNb", "space_group": "P2_1/m", "property": "electric field gradients and quadrupole couplings", "method": {"name": "r²SCAN", "program": "dft", "known_error": "In our tests on 74 crystals, 83 quadrupole couplings of various elements lay typically 10% from the measured ones, and within 25% four times in five, though small ones can be far off."}, "notes": ["The gradients are for atoms at rest. Vzz is the tensor's principal value of largest size. A coupling is the size of eQVzz/h, for the isotope's tabulated quadrupole moment Q (Stone, IAEA, INDC(NDS)-0833, 2021).", "Spin–orbit coupling is left out, which can move the gradients at and beside Hf. In our tests it moved some heavy elements' by next to nothing, and Bi's in Bi₂Se₃ by over half."], "caution": "Some of these results are doubtful; see the notes after them.", "structure": {"cell": {"a": 3.025, "b": 4.684, "c": 5.799, "beta": 102.59}, "sites": [["Hf", "2e", 0.1632, 0.25, 0.3626], ["Nb", "2e", 0.5738, 0.25, 0.8863]], "relaxed_in": "r²SCAN", "starting_structure": "a calculated one from the Alexandria database"}, "values": {"sites": {"Hf": {"Vzz_1e21_V_per_m2": -3.84, "asymmetry": 0.07, "isotope": "177Hf", "quadrupole_coupling_size_MHz": 313, "highest_NQR_line_MHz": 67.0}, "Nb": {"Vzz_1e21_V_per_m2": -3.14, "asymmetry": 0.93, "Vzz_axis": "towards a neighbouring Nb", "isotope": "93Nb", "quadrupole_coupling_size_MHz": 24.3, "highest_NQR_line_MHz": 3.75}}}, "ground_state": {"method": "r²SCAN", "program": "dft", "energy_above_hull_meV_per_atom": 72, "magnetic_order": "none"}, "notes_on_the_results": {"notes": ["By Löwdin's projections, Nb's d orbitals hold 4.43 electrons, and dxy + dx²−y² − (dxz + dyz)/2 − dz² is +0.13, with z along the axis of Vzz. These counts move charge from anions to cations, so they compare only between sites with like neighbours, and to about 0.03 electron. A positive imbalance makes Vzz more positive, but uneven p orbitals, which aren't counted, often outweigh it.", "At Hf, a coarser mesh of k-points may change the gradient by up to a quarter, or by 0.04 × 10²¹ V/m² where it is small.", "Where the asymmetry is near 1, Vzz's sign and axis say little.", "The remaining notes are on the crystal's structure and ground state.", "Another structure of this formula, one from Alexandria in space group Imma, lies 22 meV per atom below the crystal."]}, "run_times": {"this_property": ["r²SCAN single point with electric field gradients, 2 runs (4 atoms): 36 s (12,288 k-points) and 47 s (4,860 k-points) on 16 vCPUs.", "r²SCAN single point (4 atoms, 2,640 k-points): 33 s on 16 vCPUs (Intel Xeon).", "Together these used 31 vCPU-minutes."]}}